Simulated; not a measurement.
{"formula": "La3NiPt2", "space_group": "Pnma", "property": "orbital make-up of the electronic states", "method": {"name": "r²SCAN, with Löwdin's projections of the states", "program": "our DFT code", "known_error": "In our tests on 61 crystals, our DFT code and VASP agreed within 0.05 eV on a centre and 1 point on a share nine times in ten, but another choice of orbitals often changes a share by 10 to 60% of itself, and typically moves a centre by 0.1 eV, or by 0.3 for an early metal's d and 0.7 for a metal's p."}, "notes": ["Our DFT code projects the states on free atoms' orbitals, made orthogonal by Löwdin's method, and our own script averages over energy, so counts and shares are approximate.", "A shell's centre is the mean energy of the middle 80% of its filled states, over all its element's atoms, and its marks are the means around their 10% and 90% points. Its count includes its share of the bonds, so a formally empty shell has one too.", "Energies are from the Fermi level, and states are counted down to −12 eV, or −17 for La 5d. A shell may have gaps between its marks, so its centre is a mean and needn't be a level. Weight in a distant band can pull a mark far out, and the centre too.", "Densities of states are of both spins, and are converged to about 5%, except beside narrow peaks and in dips. Those at the Fermi level are averaged over about 0.1 eV, so beside a steep edge they take in its tail.", "The rest of the states lies in shells that aren't named, such as most elements' outer s, or in no orbital, as between the atoms. Most metals' empty p shells aren't projected on, so their neighbours' counts and shares take in part of that weight.", "The d shell of La is wide enough to take in part of the neighbours' states, so its weight in the filled states and at the Fermi level can be too high.", "The f shell of La is empty in the free atom, so its count is mixed in from other states, and its weight in the filled states and at the Fermi level depends much on the projection.", "These states are calculated without spin–orbit coupling, which would split Pt 5d."], "structure": {"cell": {"a": 11.939, "b": 4.124, "c": 12.171}, "sites": [["La", "4c", 0.0574, 0.25, 0.1251], ["La", "4c", 0.2153, 0.25, 0.8085], ["La", "4c", 0.3773, 0.25, 0.0563], ["Ni", "4c", 0.1232, 0.25, 0.3736], ["Pt", "4c", 0.3181, 0.25, 0.488], ["Pt", "4c", 0.4881, 0.25, 0.8085]], "relaxed_in": "r²SCAN", "starting_structure": "a calculated one from the Alexandria database"}, "values": {"filled_shells": {"La 5d": {"electrons_per_atom": 2.1, "centre_eV": -2.41, "lower_mark_eV": -4.5, "upper_mark_eV": -0.3}, "La 4f": {"electrons_per_atom": 0.2, "centre_eV": -2.26, "lower_mark_eV": -4.0, "upper_mark_eV": -0.3}, "Ni 3d": {"electrons_per_atom": 8.9, "centre_eV": -1.72, "lower_mark_eV": -3.3, "upper_mark_eV": -1.0}, "Pt 5d": {"electrons_per_atom": 8.9, "centre_eV": -3.62, "lower_mark_eV": -4.2, "upper_mark_eV": -2.5}}, "states_at_the_fermi_level_per_eV_per_atom": 0.69, "mean_states_per_eV_per_atom_in_ranges_from_the_fermi_level": {"−1.5 to 0 eV": 0.8, "−0.3 to 0 eV": 0.59, "0 to 0.3 eV": 0.98, "0 to 1.5 eV": 1.11}, "shares_at_the_fermi_level_percent": {"La 5d": 61, "Ni 3d": 8, "Pt 5d": 6, "La 4f": 6, "the rest": 19}, "states_at_the_fermi_level_per_eV_per_atom_of_its_element": {"La 5d": 0.85, "La 4f": 0.083, "Ni 3d": 0.33, "Pt 5d": 0.13}}, "ground_state": {"method": "r²SCAN", "program": "our DFT code", "energy_above_hull_meV_per_atom": 22, "magnetic_order": "none"}, "notes_on_the_results": {"notes": ["Within 1.5 eV of the Fermi level the density of states, per eV and atom and averaged over about 0.1 eV, is highest (2.00) at the lower end of that range. Within 1.5 eV of the Fermi level it is lowest (0.53) at −0.45 eV."]}, "run_times": {"this_property": ["Our DFT code, r²SCAN single point with density of states (24 atoms, 81 k-points, 576-point k-mesh for the density of states): 2.5 min on 16 vCPUs (AMD EPYC)."]}}